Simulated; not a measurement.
{"formula": "ThGeS", "space_group": "I4/mmm", "property": "relaxed structure and formation energy", "method": {"name": "r²SCAN", "program": "our DFT code", "known_error": "On compounds other than oxides and halides in our tests, it missed measured formation enthalpies by 0.06 eV per atom and volumes by 1.6% on average. Its competing phases and elements may have used any of our builds. Put on one zero, their energies agreed within 0.13 meV per atom in nine of ten, but about one magnetic run in fifty ended in another state."}, "notes": ["A learned potential took the relaxation's first steps, and DFT finished it. No distortion of lower symmetry was looked for, except any that an order of spins or orbitals brings, so the crystal may be unstable against one.", "The values with spin–orbit coupling rest on a further run, with no atom moved. All the others leave it out. In our tests on ThN and ThTe, the coupling raised the formation energy by 0.01 eV per atom in our DFT code, but by 0.06 and 0.03 in VASP.", "The hull is built from a list of measured and predicted phases of these elements, in the same method. Most of those were relaxed by a learned potential and then loosely by DFT, which in a few left the potential's cell as it was.", "In our tests the cohesive energies of Th to Cm missed by up to 1 eV per atom.", "The states at the Fermi level are averaged over about 0.1 eV.", "The formation energy is relative to fcc Th, diamond Ge and orthorhombic S₈.", "Thorium has no stable isotope, so this crystal is radioactive."], "caution": "Some of these results are doubtful; see the notes after them.", "values": {"formation_energy_eV_per_atom": -1.587, "energy_above_hull_meV_per_atom": 0, "cohesive_energy_eV_per_atom": 5.84, "band_gap_eV": 0.0, "states_at_fermi_level_per_eV_per_atom": 0.22, "unenhanced_sommerfeld_coefficient_mJ_per_K2_per_mol_of_atoms": 0.51, "density_g_per_cm3": 8.28, "volume_Å3_per_atom": 22.51, "magnetic_order": "none", "formation_energy_with_spin_orbit_eV_per_atom": -1.583, "band_gap_with_spin_orbit_eV": 0.0, "states_at_fermi_level_with_spin_orbit_per_eV_per_atom": 0.22, "dimensions_of_bonding": 3, "is_polar": false, "nearest_neighbours_Å": {"Ge–Ge": 2.8, "Th–S": 2.93}, "neighbours": {"Th": "5 S (4 at 2.93 and 1 at 2.97 Å), 4 Ge at 3.10 Å and 4 Th at 3.97 Å", "Ge": "4 Ge at 2.80 Å and 4 Th at 3.10 Å", "S": "5 Th (4 at 2.93 and 1 at 2.97 Å) [STh₅ square pyramid]"}, "lowest_mixture_of_other_formulas": [{"formula": "ThGe2", "space_group": "Cmmm", "share_of_atoms": 0.5, "formation_energy_eV_per_atom": -0.672, "structure_is_from": "the Materials Project"}, {"formula": "ThS2", "space_group": "Fm-3m", "share_of_atoms": 0.5, "formation_energy_eV_per_atom": -2.315, "structure_is_from": "Alexandria"}], "energy_above_that_mixture_meV_per_atom": -93}, "measured": ["Measured at an unlisted temperature: a = 3.941 Å and c = 17.139 Å (Stocks et al., Zeitschrift für anorganische und allgemeine Chemie 472, 139, 1981; COD 1528095). The relaxed volume is 1.5% larger. In the measured cell, the relaxed fractional coordinates put every atom within 0.02 Å of its measured place.", "Measured on ThGeS (tetragonal, P4/nmm): density 8.46 g/cm³ (powder, X-ray density).", "Measured on ThGeS (tetragonal, P4/nmm): density 8.32 g/cm³ (powder, directly measured density).", "Measured: volume 22.18 Å³/atom (diffraction)."], "structure": {"cell": {"a": 3.967, "c": 17.165}, "sites": [["Th", "4e", 0, 0, 0.1391], ["Ge", "4c", 0, 0.5, 0], ["S", "4e", 0, 0, 0.3122]], "relaxed_in": "r²SCAN", "before_relaxation": {"source": "a measured one from the Crystallography Open Database", "space_group": "I4/mmm", "cell": {"a": 3.941, "c": 17.139}, "sites": [["Th", "4e", 0, 0, 0.1394], ["Ge", "4c", 0, 0.5, 0], ["S", "4e", 0, 0, 0.3113]]}}, "notes_on_the_results": {"notes": ["Through its 5 S, Th shares edges with 8 Th, and corners with 4 Th (Th–S–Th 147°). That count leaves out Ge.", "The ThS₂ in the mixture lies 13 meV per atom below a measured form, which is in space group Pnma (COD 7222862).", "Learned potentials relaxed some other structures of this formula and put them higher, and DFT didn't calculate them, so one may still be lower. The nearest is in space group P4/nmm, and is estimated to lie about 15 meV per atom higher.", "The relaxed crystal is itself among the listed phases, one from the Materials Project, and the Materials Project or the COD lists a sample in its space group.", "No lower state came from starting with parallel spins.", "Its electrons could fill whole bands, but these overlap the next by at least 1.03 eV."]}, "run_times": {"relaxation_and_ground_state": ["Our DFT code, r²SCAN single point, 5 runs (6 atoms): from 6 s (243 k-points, light settings) to 10 s (243 k-points, spin-polarised, light settings) on 4 vCPUs (AMD EPYC), summing to 44 s.", "Our DFT code, r²SCAN relaxation (6 atoms, 400 k-points, 6 steps): 17 s on 4 vCPUs (AMD EPYC).", "Our DFT code, r²SCAN relaxation (6 atoms, 675 k-points, 5 steps): 8 s on 16 vCPUs (AMD EPYC).", "Our DFT code, r²SCAN single point with band energies (6 atoms, 400 k-points, bands at 157 k-points): 15 s on 4 vCPUs (AMD EPYC).", "Our DFT code, r²SCAN single point with density of states (6 atoms, 144 k-points, 1,152-point k-mesh for the density of states): 11 s on 4 vCPUs (AMD EPYC).", "Our DFT code, r²SCAN+SOC single point with density of states (6 atoms, 144 k-points, 1,152-point k-mesh for the density of states): 8 s on 16 vCPUs (AMD EPYC).", "Together these used 10 vCPU-minutes."]}}